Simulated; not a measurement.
{"formula": "La5Se6", "space_group": "C2/m", "property": "relaxed structure and formation energy", "method": {"name": "r²SCAN+rVV10", "program": "dft"}, "notes": ["A learned potential took the relaxation's first steps, and DFT finished it. No distortion of lower symmetry was looked for, except any that an order of spins or orbitals brings, so the crystal may be unstable against one.", "The hull is built from a list of measured and predicted phases of these elements, in the same method. Most of those were relaxed by a learned potential and then loosely by DFT, which in a few left the potential's cell as it was.", "The states at the Fermi level are averaged over about 0.1 eV.", "A label such as La1 counts that element's sites, in the structure's order.", "The formation energy is relative to double hcp La and trigonal Se.", "Our list of phases has no other structure of this formula, so none was compared."], "values": {"formation_energy_eV_per_atom": -2.273, "energy_above_hull_meV_per_atom": 38, "cohesive_energy_eV_per_atom": 5.67, "band_gap_eV": 0.0, "states_at_fermi_level_per_eV_per_atom": 0.49, "unenhanced_sommerfeld_coefficient_mJ_per_K2_per_mol_of_atoms": 1.16, "density_g_per_cm3": 5.81, "volume_Å3_per_atom": 30.35, "magnetic_order": "none", "dimensions_of_bonding": 3, "is_polar": false, "nearest_neighbours_Å": {"La–Se": 3.01}, "neighbours": {"La1": "6 Se (4 at 3.03 and 2 at 3.06 Å) [LaSe₆ octahedron]", "La2": "6 Se (2 at 3.01, 2 at 3.03 and 2 at 3.06 Å) [LaSe₆ octahedron]", "La3": "6 Se (2 at 3.01, 2 at 3.03 and 2 at 3.04 Å) [LaSe₆ octahedron]", "Se1": "5 La (4 at 3.01 and 1 at 3.06 Å)", "Se2": "5 La (3 at 3.03, 1 at 3.04 and 1 at 3.06 Å)"}, "lowest_mixture_of_other_formulas": [{"formula": "LaSe", "space_group": "Fm-3m", "share_of_atoms": 0.545, "formation_energy_eV_per_atom": -2.274, "structure_is_from": "the Materials Project"}, {"formula": "La2Se3", "space_group": "Pnma", "share_of_atoms": 0.455, "formation_energy_eV_per_atom": -2.356, "structure_is_by_analogy": true}], "energy_above_that_mixture_meV_per_atom": 38}, "structure": {"cell": {"a": 7.44, "b": 12.847, "c": 7.406, "beta": 109.41}, "sites": [["La", "2a", 0, 0, 0], ["La", "4g", 0, 0.3366, 0], ["La", "4h", 0, 0.1662, 0.5], ["Se", "4i", 0.2503, 0, 0.7452], ["Se", "8j", 0.25, 0.1664, 0.2498]], "relaxed_in": "r²SCAN+rVV10", "before_relaxation": {"source": "a calculated one from the Alexandria database", "space_group": "C2/m", "cell": {"a": 7.477, "b": 12.912, "c": 7.433, "beta": 109.48}, "sites": [["La", "2a", 0, 0, 0], ["La", "4g", 0, 0.3365, 0], ["La", "4h", 0, 0.1663, 0.5], ["Se", "4i", 0.2496, 0, 0.7459], ["Se", "8j", 0.2492, 0.1671, 0.249]]}}, "notes_on_the_results": {"notes": ["Through their 6 Se, La1 and La2 each share edges with 10 La, and corners with 4 La (La–Se–La 178 to 180°). Through its 6 Se, La3 shares edges with 9 La, and corners with 6 La (La–Se–La 178 to 180°).", "The relaxed crystal is itself among the listed phases, one from Alexandria.", "No lower state came from starting with parallel or opposed spins."], "on_the_method": {"known_error": "On compounds with a large volume per atom in our tests, it missed measured formation enthalpies by 0.06 eV per atom and volumes by 1.7% on average. Its competing phases and elements may have used any of our builds. Put on one zero, their energies agreed within 0.13 meV per atom in nine of ten, but about one magnetic run in fifty ended in another state."}}, "run_times": {"relaxation_and_ground_state": ["The learned potential PET-MAD, first guess at the structure, which DFT may not use (11 atoms): 44 s on 4 vCPUs (Intel Xeon).", "r²SCAN+rVV10 single point, 2 runs (11 atoms): 16 s (96 k-points, light settings) and 21 s (3×3×3 k-mesh, spin-polarised) on 4 vCPUs (AMD EPYC).", "r²SCAN+rVV10 single point, 9 runs: from 12 s to 23 s (both of those: 11 atoms, 96 k-points, spin-polarised, light settings) on 16 vCPUs, summing to 2.3 min.", "r²SCAN+rVV10 relaxation (11 atoms, 5×5×5 k-mesh, 4 steps): 14 s on 16 vCPUs (AMD EPYC).", "r²SCAN+rVV10 single point with band energies (11 atoms, 135 k-points, bands at 211 k-points): 31 s on 16 vCPUs (AMD EPYC).", "Together these used 54 vCPU-minutes."]}}